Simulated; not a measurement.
{"formula": "C14H11N3O2S", "space_group": "P-1", "property": "relaxed structure and formation energy", "method": {"name": "r²SCAN+rVV10", "program": "dft", "known_error": "On molecular and organic crystals with hydrogen in our tests, none with a Hubbard U, it put 14 formation energies 0.1 eV per atom below their measured enthalpies, and made volumes 5% too small, on average. Its competing phases and elements may have used any of our builds. Put on one zero, their energies agreed within 0.13 meV per atom in nine of ten, but about one magnetic run in fifty ended in another state."}, "notes": ["The hull is built from a list of measured and predicted phases of these elements, in the same method. Most of those were relaxed by a learned potential and then loosely by DFT, which in a few left the potential's cell as it was.", "The formation energy leaves out zero-point energy, which matters with so much hydrogen.", "The cohesive energy is relative to free atoms, and not to free molecules.", "An organic compound can lie far above the hull and still keep, since its bonds change only over high barriers.", "The groups are judged by their atoms' distances, and leave out bonds to metals.", "A label such as C1 counts that element's sites, in the structure's order.", "The formation energy is relative to graphite, H₂ molecules, O₂ molecules, N₂ molecules and orthorhombic S₈.", "Our list of phases has no other structure of this formula, so none was compared.", "In a crystal of molecules, the gap in r²SCAN+rVV10 was typically 35 to 45% narrower than by G₀W₀ in our tests."], "caution": "Some of these results are doubtful; see the notes after them.", "values": {"formation_energy_eV_per_atom": -0.027, "energy_above_hull_meV_per_atom": 314, "cohesive_energy_eV_per_atom": 5.09, "band_gap_eV": 2.01, "gap_is_direct": true, "least_direct_gap_eV": 2.01, "density_g_per_cm3": 1.52, "volume_Å3_per_atom": 10.05, "magnetic_order": "none", "covalent_groups_of_non_metals_per_formula_unit": {"C14H11N3O2S": 1}, "dimensions_of_bonding": 0, "is_polar": false, "nearest_neighbours_Å": {"C–H": 1.08, "N–N": 1.27, "C–O": 1.33, "C–N": 1.38, "C–S": 1.64}, "neighbours": {"C1, C2, C5, C7, C9, C12, C13 and C14": "1 H at 1.08 Å and 2 C at 1.38 to 1.40 Å (C–C–C 116 to 122°)", "C3 and C8": "1 O at 1.36 to 1.40 Å and 2 C at 1.38 to 1.40 Å", "C4": "3 H (2 at 1.09 and 1 at 1.10 Å) and 1 O at 1.42 Å", "C6 and C11": "1 N at 1.38 Å and 2 C at 1.39 to 1.40 Å", "C10": "1 O at 1.33 Å, 1 N at 1.38 Å (O–C–N 109°) and 1 S at 1.64 Å", "H1, H2, H3, H4, H5, H6, H7, H8, H9, H10 and H11": "1 C at 1.08 to 1.10 Å", "O1 and O2": "2 C at 1.33 to 1.42 Å (117 to 121° apart)", "N1": "1 N at 1.27 Å and 1 C at 1.38 Å (N–N–C 110°)", "N2": "2 N at 1.27 and 1.40 Å (108° apart)", "N3": "2 C at 1.38 Å and 1 N at 1.40 Å", "S": "1 C at 1.64 Å"}, "lowest_mixture_of_other_formulas": [{"formula": "C", "share_of_atoms": 0.435}, {"formula": "(NH4)2S", "space_group": "Fm-3m", "share_of_atoms": 0.266, "formation_energy_eV_per_atom": -0.377, "structure_is_from": "OQMD"}, {"formula": "NH4CH2O2N", "space_group": "Ibam", "share_of_atoms": 0.177, "formation_energy_eV_per_atom": -0.731, "structure_is_from": "the Materials Project"}, {"formula": "(NH4)2SO4", "space_group": "Pna2_1", "share_of_atoms": 0.121, "formation_energy_eV_per_atom": -0.92, "structure_is_from": "the Materials Project"}], "energy_above_that_mixture_meV_per_atom": 314}, "structure": {"cell": {"a": 3.914, "b": 8.006, "c": 20.22, "alpha": 90.14, "beta": 92.28, "gamma": 100.21}, "sites": [["C", "2i", 0.0284, 0.1156, 0.1607], ["C", "2i", 0.0719, 0.9923, 0.787], ["C", "2i", 0.1179, 0.9263, 0.9023], ["C", "2i", 0.1959, 0.3258, 0.0521], ["C", "2i", 0.2168, 0.2715, 0.4557], ["C", "2i", 0.2942, 0.4065, 0.4123], ["C", "2i", 0.2932, 0.1174, 0.4356], ["C", "2i", 0.3159, 0.1373, 0.7982], ["C", "2i", 0.3659, 0.0738, 0.9127], ["C", "2i", 0.3962, 0.3914, 0.7358], ["C", "2i", 0.4452, 0.3887, 0.3515], ["C", "2i", 0.443, 0.0994, 0.3746], ["C", "2i", 0.477, 0.7662, 0.6686], ["C", "2i", 0.4682, 0.1796, 0.8605], ["H", "2i", 0.0403, 0.0361, 0.2625], ["H", "2i", 0.097, 0.2894, 0.502], ["H", "2i", 0.0934, 0.4113, 0.0854], ["H", "2i", 0.2229, 0.2282, 0.1701], ["H", "2i", 0.2236, 0.3813, 0.003], ["H", "2i", 0.2364, 0.0072, 0.467], ["H", "2i", 0.3289, 0.7101, 0.1328], ["H", "2i", 0.3615, 0.7812, 0.7153], ["H", "2i", 0.4492, 0.3055, 0.0718], ["H", "2i", 0.4845, 0.1019, 0.9617], ["H", "2i", 0.4951, -0.0243, 0.3607], ["O", "2i", 0.0385, 0.8303, 0.957], ["O", "2i", 0.4289, 0.2299, 0.7419], ["N", "2i", 0.237, 0.5711, 0.4182], ["N", "2i", 0.3404, 0.6554, 0.3673], ["N", "2i", 0.4751, 0.5482, 0.3241], ["S", "2i", 0.2289, 0.5073, 0.7885]], "relaxed_in": "r²SCAN+rVV10", "before_relaxation": {"source": "a measured one from the Crystallography Open Database", "space_group": "P-1", "cell": {"a": 4.231, "b": 8.002, "c": 20.415, "alpha": 90.9, "beta": 92.67, "gamma": 101.56}, "sites": [["C", "2i", 0.017, 0.1151, 0.1634], ["C", "2i", 0.0804, 0.9915, 0.7854], ["C", "2i", 0.1348, 0.9221, 0.8979], ["C", "2i", 0.1833, 0.3244, 0.055], ["C", "2i", 0.213, 0.2829, 0.4537], ["C", "2i", 0.287, 0.4165, 0.4108], ["C", "2i", 0.2946, 0.1319, 0.4359], ["C", "2i", 0.3238, 0.1296, 0.7958], ["C", "2i", 0.3815, 0.063, 0.9075], ["C", "2i", 0.4015, 0.3823, 0.7335], ["C", "2i", 0.4397, 0.3996, 0.3531], ["C", "2i", 0.4462, 0.1154, 0.3781], ["C", "2i", 0.477, 0.754, 0.6646], ["C", "2i", 0.4812, 0.1677, 0.8565], ["H", "2i", 0.0207, 0.0315, 0.2561], ["H", "2i", 0.113, 0.2954, 0.4926], ["H", "2i", 0.1227, 0.401, 0.0865], ["H", "2i", 0.1824, 0.2105, 0.1702], ["H", "2i", 0.2096, 0.379, 0.0135], ["H", "2i", 0.2475, 0.0389, 0.4631], ["H", "2i", 0.3498, 0.7385, 0.1372], ["H", "2i", 0.3751, 0.7672, 0.7032], ["H", "2i", 0.3832, 0.2947, 0.0697], ["H", "2i", 0.4817, 0.0876, 0.949], ["H", "2i", 0.4981, 0.0108, 0.3678], ["O", "2i", 0.061, 0.8252, 0.9521], ["O", "2i", 0.4371, 0.2216, 0.7402], ["N", "2i", 0.2261, 0.581, 0.4154], ["N", "2i", 0.3316, 0.6647, 0.3652], ["N", "2i", 0.4681, 0.5574, 0.3247], ["S", "2i", 0.2374, 0.4949, 0.7837]]}}, "measured": ["Measured at an unlisted temperature: a = 4.231 Å, b = 8.002 Å, c = 20.415 Å, α = 90.90°, β = 92.67° and γ = 101.56° (Kumar et al., RSC Adv., 2015; COD 7219904). The relaxed volume is 7.9% smaller. In the measured cell, the relaxed fractional coordinates put every atom but H within 0.16 Å of its measured place, and every H within 0.32 Å. A measured place of H is often rough, above all where it was found with X-rays, which hardly see H and put it too near the atom that it is bonded to."], "notes_on_the_results": {"notes": ["DFT reaches this structure both by itself and after a learned potential has taken the relaxation's first steps. No distortion of lower symmetry was looked for, except any that an order of spins or orbitals brings, so the crystal may be unstable against one.", "Its volume ends 8% smaller and its cell's a ends 7% shorter than in the measured structure from which it began. The calculation leaves out thermal and zero-point expansion.", "The strongest bonds, judged by their lengths, form separate C₁₄H₁₁O₂N₃S groups, and the shortest contact between those is H–H at 2.27 Å. Between atoms other than H it is C–O at 3.28 Å.", "No moments survive from a start with parallel spins.", "The band gap is direct, at the zone-boundary point k = (0, 0, 0.5). The conduction bands are as low at the zone-boundary point k = (0, 0.5, −0.5), to within 0.01 eV. Here k is in the reciprocal axes of the conventional cell."]}, "run_times": {"relaxation_and_ground_state": ["The learned potential PET-MAD, first guess at the structure, which DFT may not use (62 atoms): 51 s on 4 vCPUs (AMD EPYC).", "r²SCAN+rVV10 single point, 2 runs (62 atoms, 18 k-points, spin-polarised): 12 to 19 s each on 16 vCPUs.", "r²SCAN+rVV10 relaxation, 5 runs (62 atoms): from 11 s (18 k-points, 2 steps) to 32 s (18 k-points, 15 steps) on 16 vCPUs, summing to 1.7 min.", "r²SCAN+rVV10 single point with band energies, 2 runs (62 atoms, 18 k-points): 12 s (bands at 52 k-points) and 38 s (bands at 72 k-points) on 16 vCPUs.", "Together these used 53 vCPU-minutes."]}}